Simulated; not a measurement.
{"material": "amorphous As₁₃Se₅₆S₃₁", "nominal_atomic_percent": {"As": 13.0, "S": 31.0, "Se": 56.0}, "how_its_cells_were_made": "A learned potential (a NEP) cooled 6 melts of about 100 atoms (starting temperature 1200 K) at 0.7 K/ps, under 0.3 GPa, and another, PET-MAD, annealed them. VASP, in r²SCAN+rVV10 without spin, then relaxed each glass's atoms and volume at 0 K. The melts were cooled under a load, which was chosen to bring six trial glasses near their measured densities. So fast a quench leaves more disorder than a real glass has, and the composition may really crystallise or unmix.", "cell": "Number 3 of 6. One cell's values scatter about the glass's.", "atoms_in_the_cell": {"As": 12, "S": 30, "Se": 54}, "structure": {"method": "A learned potential's quench, last relaxed in r²SCAN+rVV10 by our DFT code.", "cubic_cell_side_angstrom": 14.139, "positions_angstrom": {"As": [[3.8, 6.94, 4.39], [7.19, 2.16, 8.84], [9.14, 3.51, 14.12], [12.49, 3.7, 13.53], [0.91, 5.67, 11.72], [7.95, 10.71, 4.33], [14.0, 3.31, 8.78], [1.73, 1.84, 6.47], [11.06, 8.88, 5.1], [0.94, 7.28, 1.61], [5.35, 1.34, 5.81], [12.96, 0.25, 0.49]], "S": [[1.51, 4.12, 5.99], [8.5, 0.34, 8.59], [11.48, 12.6, 0.32], [8.44, 10.75, 1.07], [11.92, 3.57, 6.2], [9.59, 10.94, 2.76], [2.42, 1.22, 4.4], [0.83, 10.77, 10.87], [7.16, 9.67, 11.08], [7.62, 12.85, 12.3], [11.74, 7.55, 6.83], [0.65, 12.6, 4.3], [11.9, 0.2, 8.62], [4.12, 2.33, 4.18], [2.0, 2.98, 1.61], [0.77, 5.65, 3.21], [0.65, 8.61, 7.65], [8.31, 12.66, 5.42], [13.73, 7.37, 6.37], [0.01, 2.32, 10.83], [3.05, 13.44, 1.58], [11.73, 6.7, 11.55], [1.53, 13.77, 9.65], [10.15, 7.8, 12.14], [6.08, 3.65, 11.76], [12.53, 10.91, 7.88], [0.25, 3.95, 2.23], [7.27, 3.27, 4.22], [1.49, 12.45, 0.74], [4.76, 5.48, 5.79]], "Se": [[2.08, 1.71, 10.44], [12.64, 12.82, 3.85], [4.43, 10.26, 1.11], [2.88, 4.38, 12.34], [0.8, 9.4, 2.83], [3.3, 7.18, 0.87], [1.79, 9.44, 12.35], [1.94, 2.6, 13.59], [12.2, 1.01, 3.72], [10.77, 1.82, 5.4], [4.07, 12.49, 11.79], [4.05, 10.2, 3.44], [4.97, 12.52, 0.83], [0.65, 5.53, 9.3], [11.06, 4.3, 1.21], [7.95, 2.62, 11.05], [1.95, 10.02, 6.54], [6.75, 2.05, 2.43], [10.94, 7.07, 3.43], [5.88, 6.18, 9.3], [7.53, 5.44, 3.85], [11.69, 9.86, 9.65], [1.07, 12.21, 6.44], [11.65, 3.75, 8.39], [10.2, 7.74, 0.31], [7.38, 5.01, 0.64], [3.44, 12.76, 9.5], [12.83, 11.17, 11.24], [8.17, 5.69, 9.04], [6.8, 5.56, 12.54], [11.58, 1.45, 13.04], [10.2, 0.35, 10.04], [0.57, 13.59, 13.17], [11.22, 4.51, 11.57], [4.24, 5.68, 2.36], [2.93, 5.33, 7.11], [6.49, 12.43, 6.67], [5.57, 8.21, 8.15], [5.86, 14.05, 11.71], [8.74, 1.54, 1.36], [2.41, 7.53, 11.17], [4.75, 13.19, 5.31], [8.8, 9.02, 5.87], [13.57, 7.09, 14.1], [8.3, 11.51, 10.68], [5.53, 8.63, 4.35], [12.59, 10.73, 0.18], [5.26, 9.7, 9.96], [9.79, 5.46, 4.66], [11.28, 12.64, 7.36], [8.1, 8.55, 0.79], [3.84, 1.88, 7.59], [12.7, 9.83, 2.43], [8.2, 3.96, 7.48]]}}, "density": {"method": "The volume that VASP's r²SCAN+rVV10 gave after the learned potential's quench.", "known_error": "It was about 4% under the measured density in 32 chalcogenide glasses and films.", "g_per_cm3": 3.6}, "thermal_conductivity": {"method": "Calculated by the harmonic theory of Allen and Feldman, in r²SCAN+rVV10 without spin, by our plane-wave PAW DFT code. That relaxed the cell's atoms again at its volume, to 0.003 eV/Å, and found its force constants by perturbation theory, at 300 eV and Γ. They were interpolated to 4×4×4 wavevectors, with the long-ranged forces of the Born charges. A mode's diffusivity sums its couplings to the others by the heat flux, and we gave that sum's delta function a Gaussian's standard deviation of 0.45 meV, which is four spacings of the lower half of the modes. The modes have Bose–Einstein statistics, and the structure is frozen at every temperature. Anharmonicity, the long free paths of sound waves, any electrons' heat and a film's interfaces are left out.", "known_error": "It usually reads low, and it failed its check on changes. For about 35 chalcogenide glasses and films at room temperature, it gave a median of about 0.75 of the measured value, and 0.6 to 1.15 for eight in ten. Most bulk selenides read about 0.7, as did Ge₂Sb₂Te₅, the best-measured film, while one laboratory's films and two Te-rich glasses mostly read high. It followed the changes among bulk Ge–Ga–Se glasses, but among like tellurides it did worse than assuming none. Other temperatures are unchecked, and many such glasses soften or crystallise below 600 K.", "at_300_k_w_per_m_k": 0.126, "along_x_y_and_z_at_300_k_w_per_m_k": [0.109, 0.149, 0.119], "by_temperature_w_per_m_k": {"100 K": 0.116, "150 K": 0.122, "200 K": 0.124, "250 K": 0.125, "300 K": 0.126, "400 K": 0.127, "500 K": 0.127, "600 K": 0.127}}, "dielectric_response": {"method": "Perturbation theory in r²SCAN+rVV10 by our DFT code, on one shifted k-point, with the ions' part from the harmonic modes at Γ. One soft mode can dominate that part in a cell.", "known_error": "These weren't checked against measurements, and defect levels in a quenched cell's gap can inflate them. In 99 chalcogenide cells the electronic constant was a median 6% above that of a method in VASP, and the static one 9%.", "electronic_dielectric_constant": 6.55, "static_dielectric_constant": 7.66, "mean_born_charges_e": {"As": 1.62, "S": -0.36, "Se": -0.16}}, "run_times": ["r²SCAN+rVV10 relaxation, perturbation theory with a field and Allen–Feldman sums in our DFT code (96 atoms): 832 s on 16 vCPUs (AMD EPYC)."]}